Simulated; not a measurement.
{"formula": "Y3Mg7Ru", "space_group": "P6_3/mmc", "property": "phonon spectrum", "method": {"name": "harmonic phonons by finite displacements in r²SCAN", "program": "The DFT code for the forces and phonopy 4.13 for the interpolation, with our own scripts for the force constants and sums", "known_error": "In our tests on crystals that r²SCAN makes metals without moments, the entropy at 298 K was typically 2% from the measured one and at worst 13% too low (13 crystals), the highest optical frequency at Γ, without any longitudinal shift, typically 4% and at worst 14% (14), and the zone's boundary wasn't tested."}, "notes": ["The force constants are from frozen waves at 4 distinct wavevectors, on a superlattice that is at least 12 Å across.", "The electrons are smeared by 0.15 eV, which weakens any anomaly that comes from the Fermi surface.", "The sums over the modes are given whether or not the crystal survives to each temperature, and leave out anharmonicity, thermal expansion and the electrons' part.", "The k-points can move a metal's low modes far: in our tests a denser mesh raised one by half in one metal, and made a large imaginary one real in another.", "An instability that the Fermi surface causes between the calculated wavevectors could be missed, as could a weak one to a uniform strain.", "The Debye temperature is that of a Debye spectrum with the same mean frequency, and can lie far from the usual one, which rests on the sound waves.", "The dispersion's lines are in the reciprocal axes of the conventional cell, and run from Γ up to the wave that doubles the primitive cell. A point with * is interpolated, which is least sure for the lowest branches, and can make a real mode imaginary."], "structure": {"cell": {"a": 10.2, "c": 6.056}, "sites": [["Y", "6h", 0.1294, 0.2588, 0.25], ["Mg", "2c", "1/3", "2/3", 0.25], ["Mg", "6g", 0.5, 0, 0], ["Mg", "6h", 0.7736, 0.5472, 0.25], ["Ru", "2a", 0, 0, 0]], "relaxed_in": "r²SCAN", "starting_structure": "a calculated one from the Materials Cloud three-dimensional crystals database, as copied in the data set Massive Atomic Diversity"}, "values": {"has_imaginary_modes": false, "highest_frequency_cm-1": 325, "optical_frequencies_at_gamma_cm-1": [71, 71, 83, 89, 89, 92, 92, 96, 97, 102, 102, 113, 113, 114, 114, 117, 119, 119, 124, 129, 129, 134, 134, 144, 144, 144, 146, 147, 147, 155, 155, 162, 162, 163, 163, 165, 165, 167, 175, 176, 176, 179, 186, 190, 191, 191, 192, 192, 198, 198, 208, 230, 236, 236, 237, 237, 242, 242, 265, 268, 285, 325, 325], "frequencies_at_zone_boundary_cm-1": {"M": [38, 41, 58, 67, 69, 83, 85, 88, 92, 94, 94, 97, 99, 101, 104, 118, 120, 120, 122, 123, 127, 132, 133, 136, 136, 137, 137, 142, 142, 143, 144, 145, 146, 152, 154, 155, 156, 160, 163, 165, 166, 168, 171, 175, 180, 181, 186, 187, 191, 192, 192, 206, 207, 210, 232, 232, 234, 239, 240, 249, 256, 258, 260, 304, 314, 324], "A": [69, 69, 69, 69, 83, 83, 83, 83, 84, 84, 103, 103, 111, 111, 114, 114, 114, 114, 127, 127, 127, 127, 137, 137, 141, 141, 144, 144, 144, 144, 147, 147, 154, 154, 154, 154, 170, 170, 170, 170, 179, 179, 181, 181, 183, 183, 183, 183, 189, 189, 189, 189, 190, 190, 218, 218, 218, 218, 254, 254, 264, 264, 294, 294, 294, 294], "L": [73, 73, 75, 75, 83, 83, 84, 84, 95, 95, 99, 99, 103, 103, 112, 112, 113, 113, 119, 119, 122, 122, 130, 130, 136, 136, 138, 138, 148, 148, 153, 153, 160, 160, 162, 162, 175, 175, 177, 177, 180, 180, 184, 184, 185, 185, 187, 187, 187, 187, 190, 190, 195, 195, 203, 203, 213, 213, 254, 254, 255, 255, 294, 294, 298, 298]}, "dispersion_cm-1": {"(ζ, 0, 0)": {"ζ = 0": [0, 0, 0, 71, 71, 83, 89, 89, 92, 92, 96, 97, 102, 102, 113, 113, 114, 114, 117, 119, 119, 124, 129, 129, 134, 134, 144, 145, 145, 146, 147, 147, 155, 155, 162, 162, 163, 163, 165, 165, 167, 175, 176, 176, 179, 186, 189, 191, 191, 192, 192, 198, 198, 208, 230, 236, 236, 237, 237, 242, 242, 265, 268, 285, 325, 325], "ζ = 1/4*": [24, 26, 42, 70, 77, 79, 87, 90, 90, 90, 90, 99, 100, 102, 106, 116, 116, 119, 121, 123, 126, 127, 129, 132, 133, 136, 139, 142, 143, 145, 148, 149, 153, 155, 156, 159, 161, 162, 163, 164, 166, 169, 172, 181, 182, 182, 185, 187, 191, 191, 192, 202, 206, 207, 231, 233, 235, 239, 241, 244, 245, 262, 266, 293, 321, 324], "ζ = 1/2": [38, 41, 58, 67, 69, 83, 85, 88, 92, 94, 94, 97, 99, 101, 104, 118, 120, 120, 122, 123, 127, 132, 133, 136, 136, 137, 137, 142, 142, 143, 144, 145, 146, 152, 154, 155, 156, 160, 163, 165, 166, 168, 171, 175, 180, 181, 186, 187, 191, 192, 192, 206, 207, 210, 232, 232, 234, 239, 240, 249, 256, 258, 260, 304, 314, 324]}, "(ζ, ζ, 0)": {"ζ = 0": [0, 0, 0, 71, 71, 83, 89, 89, 92, 92, 96, 97, 102, 102, 113, 113, 114, 114, 117, 119, 119, 124, 129, 129, 134, 134, 144, 145, 145, 146, 147, 147, 155, 155, 162, 162, 163, 163, 165, 165, 167, 175, 176, 176, 179, 186, 189, 191, 191, 192, 192, 198, 198, 208, 230, 236, 236, 237, 237, 242, 242, 265, 268, 285, 325, 325], "ζ = 1/3*": [43, 48, 48, 73, 76, 76, 83, 83, 89, 100, 100, 100, 100, 103, 103, 117, 119, 122, 123, 123, 124, 127, 134, 135, 135, 136, 136, 141, 141, 144, 148, 148, 150, 151, 151, 153, 153, 161, 161, 164, 169, 170, 173, 173, 173, 178, 187, 187, 192, 192, 201, 201, 205, 212, 231, 231, 232, 238, 250, 254, 254, 256, 256, 310, 310, 324], "ζ = 1/2": [38, 41, 58, 67, 69, 83, 85, 88, 92, 94, 94, 97, 99, 101, 104, 118, 120, 120, 122, 123, 127, 132, 133, 136, 136, 137, 137, 142, 142, 143, 144, 145, 146, 152, 154, 155, 156, 160, 163, 165, 166, 168, 171, 175, 180, 181, 186, 187, 191, 192, 192, 206, 207, 210, 232, 232, 234, 239, 240, 249, 256, 258, 260, 304, 314, 324]}, "(0, 0, ζ)": {"ζ = 0": [0, 0, 0, 71, 71, 83, 89, 89, 92, 92, 96, 97, 102, 102, 113, 113, 114, 114, 117, 119, 119, 124, 129, 129, 134, 134, 144, 145, 145, 146, 147, 147, 155, 155, 162, 162, 163, 163, 165, 165, 167, 175, 176, 176, 179, 186, 189, 191, 191, 192, 192, 198, 198, 208, 230, 236, 236, 237, 237, 242, 242, 265, 268, 285, 325, 325], "ζ = 1/4*": [37, 37, 62, 75, 75, 89, 89, 92, 94, 94, 94, 101, 105, 105, 110, 114, 114, 116, 119, 119, 119, 124, 129, 129, 134, 134, 141, 148, 149, 149, 152, 152, 158, 158, 161, 163, 163, 163, 168, 170, 170, 171, 171, 174, 175, 181, 185, 185, 190, 190, 195, 200, 200, 202, 225, 225, 226, 226, 239, 264, 265, 266, 266, 276, 316, 316], "ζ = 1/2": [69, 69, 69, 69, 83, 83, 83, 83, 84, 84, 103, 103, 111, 111, 114, 114, 114, 114, 127, 127, 127, 127, 137, 137, 141, 141, 144, 144, 144, 144, 147, 147, 154, 154, 154, 154, 170, 170, 170, 170, 179, 179, 181, 181, 183, 183, 183, 183, 189, 189, 189, 189, 190, 190, 218, 218, 218, 218, 254, 254, 264, 264, 294, 294, 294, 294]}}, "density_of_states": {"bin_width_cm-1": 20, "percent_of_modes": [0, 1, 2, 4, 11, 10, 13, 12, 14, 13, 4, 4, 5, 2, 2, 2, 1]}, "mean_frequency_cm-1": 159, "mean_frequency_by_element_cm-1": {"Y": 121, "Mg": 179, "Ru": 139}, "debye_temperature_of_the_mean_frequency_K": 306, "widest_gap_cm-1": 0, "zero_point_energy_meV_per_atom": 29.6, "vibrational_free_energy_meV_per_atom": {"50 K": 29, "100 K": 25, "200 K": 6, "298 K": -24, "600 K": -161, "1000 K": -401}, "vibrational_entropy_J_per_K_mol_atoms": {"50 K": 3.2, "100 K": 11.4, "200 K": 25.0, "298 K": 34.2, "600 K": 51.1, "1000 K": 63.8}, "isochoric_heat_capacity_J_per_K_mol_atoms": {"50 K": 7.3, "100 K": 16.4, "200 K": 22.1, "298 K": 23.6, "600 K": 24.6, "1000 K": 24.8}, "isochoric_specific_heat_at_298_K_J_per_g_K": 0.483, "mean_on_site_force_constant_N_per_m": {"Y": 85, "Mg": 51, "Ru": 132}, "rms_displacement_along_one_axis_at_298_K_Å": {"Y": 0.097, "Mg": 0.122, "Ru": 0.093}, "rms_displacement_along_one_axis_at_0_K_Å": {"Y": 0.043, "Mg": 0.067, "Ru": 0.039}, "rms_displacement_by_axis_at_298_K_Å": {"Y": {"c": 0.094, "perpendicular to c": 0.099}, "Mg": {"c": 0.124, "perpendicular to c": 0.121}, "Ru": {"c": 0.086, "perpendicular to c": 0.096}}}, "ground_state": {"method": "r²SCAN", "program": "dft", "energy_above_hull_meV_per_atom": 0, "magnetic_order": "none"}, "notes_on_the_results": {"notes": ["The zone's boundary is listed only where a wave doubles the cell. The softest mode there has 55% of its kinetic energy on Y, 34% on Ru and 11% on Mg, and moves the atoms mostly perpendicular to c. Ru moves furthest.", "The spectrum has no gap wider than 6 cm⁻¹."]}, "run_times": {"this_property": ["r²SCAN single point, 38 runs: from 22 s (22 atoms, 288 k-points) to 4.3 min (44 atoms, 144 k-points) on 16 vCPUs, summing to 1.7 h.", "phonopy, phonon spectrum and thermal properties from given force constants (22 atoms): 3 s on 4 vCPUs (AMD EPYC).", "phonopy, phonon density of states from given force constants (22 atoms): 2 s on 4 vCPUs (AMD EPYC).", "phonopy, phonon dispersion from given force constants (22 atoms): 2 s on 4 vCPUs (AMD EPYC).", "Together these used 28 vCPU-hours."]}}